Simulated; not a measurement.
{"formula": "Sr2MgIn7", "space_group": "P-4m2", "property": "orbital make-up of the electronic states", "method": {"name": "r²SCAN, with Löwdin's projections of the states", "program": "our DFT code", "known_error": "In our tests on 61 crystals, our DFT code and VASP agreed within 0.05 eV on a centre and 1 point on a share nine times in ten, but another choice of orbitals often changes a share by 10 to 60% of itself, and typically moves a centre by 0.1 eV, or by 0.3 for an early metal's d and 0.7 for a metal's p."}, "notes": ["Our DFT code projects the states on free atoms' orbitals, made orthogonal by Löwdin's method, and our own script averages over energy, so counts and shares are approximate.", "A shell's centre is the mean energy of the middle 80% of its filled states, over all its element's atoms, and its marks are the means around their 10% and 90% points. Its count includes its share of the bonds, so a formally empty shell has one too.", "Energies are from the Fermi level, and states are counted down to −17 eV. A shell may have gaps between its marks, so its centre is a mean and needn't be a level. Weight in a distant band can pull a mark far out, and the centre too.", "Densities of states are of both spins, and are converged to about 5%, except beside narrow peaks and in dips. Those at the Fermi level are averaged over about 0.1 eV, so beside a steep edge they take in its tail.", "The rest of the states lies in shells that aren't named, such as most elements' outer s, or in no orbital, as between the atoms. Most metals' empty p shells aren't projected on, so their neighbours' counts and shares take in part of that weight.", "The empty d shell of Sr is projected on for the shares, and not for the counts.", "The d shell of Sr is wide enough to take in part of the neighbours' states, so its weight at the Fermi level can be too high.", "These states are calculated without spin–orbit coupling, which would split In 5p."], "values": {"filled_shells": {"In 5s": {"electrons_per_atom": 1.1, "centre_eV": -6.01, "lower_mark_eV": -8.7, "upper_mark_eV": -2.3}, "In 5p": {"electrons_per_atom": 2.5, "centre_eV": -2.88, "lower_mark_eV": -7.0, "upper_mark_eV": -0.7}}, "states_at_the_fermi_level_per_eV_per_atom": 0.25, "mean_states_per_eV_per_atom_in_ranges_from_the_fermi_level": {"−1.5 to 0 eV": 0.38, "−0.3 to 0 eV": 0.25, "0 to 0.3 eV": 0.29, "0 to 1.5 eV": 0.41}, "shares_at_the_fermi_level_percent": {"In 5p": 61, "Sr 4d": 17, "In 5s": 15, "the rest": 7}, "states_at_the_fermi_level_per_eV_per_atom_of_its_element": {"Sr 4d": 0.22, "In 5s": 0.054, "In 5p": 0.22}}, "structure": {"cell": {"a": 4.797, "c": 12.38}, "sites": [["Sr", "2g", 0, 0.5, 0.2523], ["Mg", "1a", 0, 0, 0], ["In", "1b", 0.5, 0.5, 0], ["In", "1c", 0.5, 0.5, 0.5], ["In", "1d", 0, 0, 0.5], ["In", "2g", 0, 0.5, 0.6385], ["In", "2g", 0, 0.5, 0.8635]], "relaxed_in": "r²SCAN", "starting_structure": "a calculated one from the Alexandria database"}, "ground_state": {"method": "r²SCAN", "program": "our DFT code", "energy_above_hull_meV_per_atom": 4, "magnetic_order": "none"}, "notes_on_the_results": {"notes": ["Within 1.5 eV of the Fermi level the density of states, per eV and atom and averaged over about 0.1 eV, is highest (0.59) at +0.80 eV. Within 1.5 eV of the Fermi level it is lowest (0.17) at +0.40 eV."]}, "run_times": {"this_property": ["Our DFT code, r²SCAN single point with density of states, 2 runs (10 atoms, 192 k-points, 1,176-point k-mesh for the density of states): 32 to 39 s each on 16 vCPUs (AMD EPYC).", "Of these, the runs added for the analysis of the shells (methods run: r²SCAN) used 10 vCPU-minutes.", "Of these, the runs added for the analysis of the Fermi level (methods run: r²SCAN) used 8.5 vCPU-minutes.", "A calculation may also rest on runs that weren't added for it."]}}